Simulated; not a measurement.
{"formula": "MgMnP2O7", "space_group": "P-1", "property": "band gap and magnetic moments under pressure", "method": {"name": "r²SCAN+U (U = 1.7 eV on Mn), from cells of slightly less and more volume with the shape and atoms relaxed, at 0 K", "program": "dft", "known_error": "In our tests of r²SCAN on nine mostly stiff crystals without moments, the gap's dE/d ln V was on average 1.0 eV from the measured one and its dE/dP 7 meV per GPa, though a soft crystal's error per GPa can be many times that, and those tests say nothing of a magnet's slopes."}, "notes": ["The remaining notes are on the crystal's structure and ground state.", "In our tests on oxides of divalent Mn or Ni, the gap in r²SCAN with a U was mostly too narrow, by up to 1.8 eV.", "r²SCAN+U can choose the wrong magnetic order, or give one to a crystal that really has none."], "caution": "Some of these results are doubtful; see the notes after them.", "structure": {"cell": {"a": 6.266, "b": 6.639, "c": 6.914, "alpha": 78.69, "beta": 63.72, "gamma": 80.48}, "sites": [["Mg", "2i", 0.2, 0.16, 0.3731], ["Mn", "2i", 0.3919, 0.3124, 0.723], ["P", "2i", 0.1413, 0.6336, 0.1965], ["P", "2i", 0.2617, 0.8255, 0.7443], ["O", "2i", 0.0866, 0.7574, 0.9916], ["O", "2i", 0.0961, 0.927, 0.6386], ["O", "2i", 0.1097, 0.3405, 0.6188], ["O", "2i", 0.2221, 0.4129, 0.1513], ["O", "2i", 0.3162, 0.7509, 0.2134], ["O", "2i", 0.4054, 0.6353, 0.6445], ["O", "2i", 0.4355, 0.9689, 0.7343]], "relaxed_in": "r²SCAN+U (U = 1.7 eV on Mn)", "starting_structure": "a calculated one from the Materials Project"}, "values": {"gap_slope_with_pressure_meV_per_GPa": null, "gap_slope_with_log_volume_eV": null, "least_direct_gap_slope_with_log_volume_eV": null, "log_moment_slope_with_log_volume": -0.02, "hydrostatic_bulk_modulus_GPa": 19.2}, "ground_state": {"method": "r²SCAN+U", "program": "dft", "energy_above_hull_meV_per_atom": 40, "band_gap_eV": 4.2, "magnetic_order": "antiferromagnetic"}, "notes_on_the_results": {"notes": ["With 0.5% less and more volume (steps of 0.005 in ln V), and the shape and atoms relaxed, in the same magnetic order, the pressure changes by +0.088 and −0.103 GPa, which is a bulk modulus of 19.2 GPa. Each 1% of volume changes a by −0.27%, b by 0.51% and c by 0.88%, and the angles too.", "The r²SCAN+U gap changes by +1.2 meV when squeezed and by +1.3 meV when stretched. Those make no single slope. The squeezed side alone gives a dE/d ln V of −0.24 eV and the stretched side 0.27, and neither counts as a result.", "The least direct gap changes by +0.8 meV when squeezed and by +1.7 meV when stretched. Those make no single slope. The squeezed side alone gives a dE/d ln V of −0.16 eV and the stretched side 0.34, and neither counts as a result.", "The integral of the spin density's size, which is 0.45 μB per atom, changes by +0.01% when squeezed and by −0.01% when stretched, so d ln m/d ln V is −0.02.", "The usual steps of 2%, with a looser tolerance on the forces, were set aside, since their modulus differed from that of a first calculation of the elastic constants. The cause may be numerical, but these results may also hold only for small changes of volume. Even at the small step the two sides' moduli differ by about a tenth or more, so their mean is rough.", "The three cells that give the values were all relaxed in the DFT code. The run times, inputs and messages also cover those of the larger steps.", "The remaining notes are on the crystal's structure and ground state.", "The crystal lies 40 meV per atom above another structure of this formula, one from the Materials Project in space group C2."]}, "run_times": {"this_property": ["r²SCAN+U relaxation in a fixed cell, 11 runs (44 atoms, 96 k-points, spin-polarised): from 85 s (5 steps) to 7.5 min (6 steps) on 16 vCPUs, summing to 42 min.", "r²SCAN+U single point with band energies, 3 runs (44 atoms, 96 k-points, bands at 81 k-points, spin-polarised): 89 s to 2.5 min each on 16 vCPUs, summing to 6.5 min.", "r²SCAN+U relaxation in a fixed cell, 5 runs (44 atoms, 96 k-points, spin-polarised): from 2.1 min (2 steps) to 6.5 min (5 steps) on 16 vCPUs (Intel Xeon), summing to 19 min.", "r²SCAN+U single point with band energies, 3 runs (44 atoms, 96 k-points, bands at 81 k-points, spin-polarised): 69 s to 4.8 min each on 16 vCPUs (Intel Xeon), summing to 9.4 min.", "Together these used 21 vCPU-hours."]}}